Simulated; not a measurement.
{"formula": "C11H8N2OPbS", "space_group": "P-1", "property": "relaxed structure and formation energy", "method": {"name": "r²SCAN+rVV10", "program": "our DFT code", "known_error": "On molecular and organic crystals with hydrogen in our tests, none with a Hubbard U, it put 14 formation energies 0.1 eV per atom below their measured enthalpies, and made volumes 5% too small, on average. Its competing phases and elements may have used any of our builds. Put on one zero, their energies agreed within 0.13 meV per atom in nine of ten, but about one magnetic run in fifty ended in another state."}, "notes": ["The values with spin–orbit coupling rest on a further run, with no atom moved. All the others leave it out. In our tests on six compounds, our DFT code and VASP differed by 0.01 eV per atom on average in the coupling's effect on the formation energy.", "The hull is built from a list of measured and predicted phases of these elements, in the same method. Most of those were relaxed by a learned potential and then loosely by DFT, which in a few left the potential's cell as it was.", "Without spin–orbit coupling, which lowers free atoms of Tl, Pb, Bi and Po, the cohesive energy is too high.", "The formation energy leaves out zero-point energy, which matters with so much hydrogen.", "The cohesive energy is relative to free atoms, and not to free molecules.", "An organic compound can lie far above the hull and still keep, since its bonds change only over high barriers.", "The groups are judged by their atoms' distances, and leave out bonds to metals.", "A label such as N1 counts that element's sites, in the structure's order.", "The formation energy is relative to N₂ molecules, H₂ molecules, fcc Pb, graphite, O₂ molecules and orthorhombic S₈.", "Our list of phases has no other structure of this formula, so none was compared.", "In a crystal of molecules, the gap in r²SCAN+rVV10 was typically 35 to 45% narrower than by G₀W₀ in our tests."], "values": {"formation_energy_eV_per_atom": -0.105, "energy_above_hull_meV_per_atom": 209, "cohesive_energy_eV_per_atom": 5.19, "band_gap_eV": 2.42, "gap_is_direct": false, "least_direct_gap_eV": 2.46, "density_g_per_cm3": 2.62, "volume_Å3_per_atom": 11.2, "magnetic_order": "none", "formation_energy_with_spin_orbit_eV_per_atom": -0.093, "band_gap_with_spin_orbit_eV": 2.4, "least_direct_gap_with_spin_orbit_eV": 2.43, "covalent_groups_of_non_metals_per_formula_unit": {"CNS": 1, "C10H8NO": 1}, "dimensions_of_bonding": 0, "is_polar": false, "nearest_neighbours_Å": {"H–C": 1.08, "N–C": 1.18, "C–O": 1.32, "C–C": 1.37, "C–S": 1.62, "Pb–O": 2.3}, "neighbours": {"N1": "1 C at 1.18 Å and 1 Pb at 2.40 Å (C–N–Pb 145°)", "N2": "2 C at 1.33 and 1.35 Å (120° apart) and 1 Pb at 2.50 Å", "H1, H2, H3, H4, H5, H6, H7 and H8": "1 C at 1.08 to 1.10 Å", "Pb": "2 O at 2.30 and 2.48 Å and 2 N at 2.40 and 2.50 Å [PbO₂N₂, all to one side, with angles of 67 to 129°]", "C1": "3 H (2 at 1.09 and 1 at 1.10 Å) and 1 C at 1.49 Å", "C2, C5, C8, C9 and C10": "1 H at 1.08 to 1.09 Å and 2 C at 1.37 to 1.41 Å (C–C–C 119 to 122°)", "C3": "1 N at 1.18 Å and 1 S at 1.62 Å (N–C–S 178°)", "C4 and C7": "1 N at 1.33 to 1.35 Å and 2 C at 1.41 to 1.49 Å", "C6": "3 C (2 at 1.41 and 1 at 1.42 Å)", "C11": "1 O at 1.32 Å and 2 C at 1.39 and 1.43 Å", "O": "1 C at 1.32 Å and 2 Pb at 2.30 and 2.48 Å", "S": "1 C at 1.62 Å"}, "shortest_distances_of_other_pairs_Å": {"Pb–Pb": 3.98}, "lowest_mixture_of_other_formulas": [{"formula": "C", "share_of_atoms": 0.458}, {"formula": "NH3·H2O", "space_group": "Pbca", "share_of_atoms": 0.292, "formation_energy_eV_per_atom": -0.675}, {"formula": "NH3", "space_group": "P2_13", "share_of_atoms": 0.167, "formation_energy_eV_per_atom": -0.365, "structure_is_from": "the Materials Project"}, {"formula": "PbS", "space_group": "Fm-3m", "share_of_atoms": 0.083, "formation_energy_eV_per_atom": -0.671, "structure_is_from": "the Materials Project"}], "energy_above_that_mixture_meV_per_atom": 209}, "measured": ["Measured at 173 K: a = 7.856 Å, b = 8.415 Å, c = 9.155 Å, α = 78.52°, β = 69.77° and γ = 82.81° (Mohammadnezhad et al., Acta Crystallographica C, 2010; COD 2017519). The relaxed volume is 3.2% smaller. In the measured cell, the relaxed fractional coordinates put every atom but H within 0.13 Å of its measured place, and every H within 0.22 Å. A measured place of H is often rough, above all where it was found with X-rays, which hardly see H and put it too near the atom that it is bonded to.", "Measured: volume 11.57 Å³/atom (173 K, diffraction)."], "structure": {"cell": {"a": 7.789, "b": 8.309, "c": 8.972, "alpha": 79.71, "beta": 70.4, "gamma": 84.37}, "sites": [["N", "2i", 0.0837, 0.4898, 0.1978], ["N", "2i", 0.2378, 0.8447, 0.117], ["H", "2i", 0.0581, 0.8419, 0.7805], ["H", "2i", 0.0737, 0.2517, 0.6332], ["H", "2i", 0.0913, 0.8074, 0.4391], ["H", "2i", 0.1006, 0.0602, 0.5661], ["H", "2i", 0.1181, 0.2857, 0.9457], ["H", "2i", 0.3073, 0.1984, 0.3459], ["H", "2i", 0.3718, 0.2542, 0.6838], ["H", "2i", 0.3761, 0.9177, 0.4673], ["Pb", "2i", 0.3647, 0.572, 0.2098], ["C", "2i", 0.0012, 0.147, 0.6294], ["C", "2i", 0.0553, 0.0919, 0.1445], ["C", "2i", 0.0689, 0.5412, 0.7272], ["C", "2i", 0.1017, 0.9313, 0.2051], ["C", "2i", 0.1523, 0.1617, -0.0074], ["C", "2i", 0.2973, 0.0714, 0.8966], ["C", "2i", 0.3349, 0.9098, 0.9658], ["C", "2i", 0.404, 0.1326, 0.7384], ["C", "2i", 0.4188, 0.1243, 0.2782], ["C", "2i", 0.457, 0.9649, 0.3456], ["C", "2i", 0.4789, 0.8095, 0.876], ["O", "2i", 0.4899, 0.3411, 0.0581], ["S", "2i", 0.2792, 0.5846, 0.6287]], "relaxed_in": "r²SCAN+rVV10", "before_relaxation": {"source": "a measured one from the Crystallography Open Database", "space_group": "P-1", "cell": {"a": 7.856, "b": 8.415, "c": 9.155, "alpha": 78.52, "beta": 69.77, "gamma": 82.81}, "sites": [["N", "2i", 0.0856, 0.4875, 0.2106], ["N", "2i", 0.2364, 0.8408, 0.1202], ["H", "2i", 0.0484, 0.852, 0.7881], ["H", "2i", 0.06, 0.2466, 0.6327], ["H", "2i", 0.0814, 0.8137, 0.4323], ["H", "2i", 0.0967, 0.0742, 0.575], ["H", "2i", 0.1138, 0.2676, 0.9609], ["H", "2i", 0.3286, 0.1881, 0.3338], ["H", "2i", 0.3733, 0.2397, 0.7016], ["H", "2i", 0.3956, 0.9197, 0.4435], ["Pb", "2i", 0.3722, 0.5689, 0.206], ["C", "2i", 0.0028, 0.1518, 0.6275], ["C", "2i", 0.0511, 0.0887, 0.1483], ["C", "2i", 0.0653, 0.5408, 0.7203], ["C", "2i", 0.0992, 0.9273, 0.2092], ["C", "2i", 0.146, 0.1589, 0], ["C", "2i", 0.2933, 0.0706, 0.903], ["C", "2i", 0.3316, 0.9084, 0.9694], ["C", "2i", 0.3982, 0.1315, 0.7474], ["C", "2i", 0.4253, 0.1242, 0.2727], ["C", "2i", 0.4651, 0.9627, 0.3384], ["C", "2i", 0.4744, 0.8104, 0.8792], ["O", "2i", 0.4924, 0.3439, 0.0562], ["S", "2i", 0.2758, 0.5825, 0.6248]]}}, "notes_on_the_results": {"notes": ["DFT reaches this structure both by itself and after a learned potential has taken the relaxation's first steps. No distortion of lower symmetry was looked for, except any that an order of spins or orbitals brings, so the crystal may be unstable against one.", "Through its 2 N and 2 O, Pb shares an edge with 1 Pb. That count leaves out C and S.", "The strongest bonds, judged by their lengths, form separate Pb₂C₂₂O₂N₄H₁₆S₂ groups, and the shortest contact between those is H–H at 2.29 Å. Between atoms other than H it is C–C at 3.22 Å.", "No moments survive from a start with parallel spins.", "The band gap is indirect, from the zone-boundary point k = (0.5, 0.5, 0.5) to the zone-boundary point k = (0, 0, 0.5). The least direct gap lies at a point near k = (0.14, 0.53, 0.3). Here k is in the reciprocal axes of the conventional cell."]}, "run_times": {"relaxation_and_ground_state": ["The learned potential PET-MAD, first guess at the structure, which DFT may not use (48 atoms): 37 s on 4 vCPUs (AMD EPYC).", "Our DFT code, r²SCAN+rVV10 single point, 3 runs (48 atoms): from 7 s (12 k-points) to 19 s (3×3×3 k-mesh, spin-polarised) on 16 vCPUs, summing to 40 s.", "Our DFT code, r²SCAN+rVV10 relaxation, 5 runs (48 atoms): from 9 s (3×3×3 k-mesh, 2 steps) to 51 s (18 k-points, 15 steps) on 16 vCPUs (AMD EPYC), summing to 2.1 min.", "Our DFT code, r²SCAN+rVV10 single point with band energies, 3 runs (48 atoms, 3×3×3 k-mesh): from 12 s (bands at 30 k-points) to 26 s (bands at 84 k-points) on 16 vCPUs (AMD EPYC), summing to 63 s.", "Our DFT code, r²SCAN+rVV10+SOC single point with band energies (48 atoms, 12 k-points, bands at 14 k-points): 23 s on 16 vCPUs (AMD EPYC).", "Together these used 69 vCPU-minutes."]}}